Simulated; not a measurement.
{"formula": "C11H15BO3", "space_group": "P-1", "property": "orbital make-up of the electronic states", "method": {"name": "r²SCAN+rVV10, with Löwdin's projections of the states", "program": "our DFT code", "known_error": "In our tests on 61 crystals, our DFT code and VASP agreed within 0.05 eV on a centre and 1 point on a share nine times in ten, but another choice of orbitals often changes a share by 10 to 60% of itself, and typically moves a centre by 0.1 eV, or by 0.3 for an early metal's d and 0.7 for a metal's p."}, "notes": ["Our DFT code projects the states on free atoms' orbitals, made orthogonal by Löwdin's method, and our own script averages over energy, so counts and shares are approximate.", "A shell's centre is the mean energy of the middle 80% of its filled states, over all its element's atoms, and its marks are the means around their 10% and 90% points. Its count includes its share of the bonds, so a formally empty shell has one too.", "Energies are from the valence-band top, and states are counted down to −12 eV. A shell may have gaps between its marks, so its centre is a mean and needn't be a level. Weight in a distant band can pull a mark far out, and the centre too.", "The shares of the highest filled and the lowest empty state are means over any states that are degenerate with them. Those within 0.3 eV can differ, since a flatter band nearby can outweigh that state.", "The rest of the states lies in shells that aren't named, such as most elements' outer s, or in no orbital, as between the atoms.", "The remaining notes are on the crystal's structure and ground state.", "In a crystal of molecules, the gap in r²SCAN+rVV10 was typically 35 to 45% narrower than by G₀W₀ in our tests."], "caution": "Some of these results are doubtful; see the notes after them.", "values": {"filled_shells": {"C 2p": {"electrons_per_atom": 2.9, "centre_eV": -4.04, "lower_mark_eV": -8.7, "upper_mark_eV": -0.9}, "H 1s": {"electrons_per_atom": 0.7, "centre_eV": -5.15, "lower_mark_eV": -11.0, "upper_mark_eV": -2.0}, "B 2p": {"electrons_per_atom": 1.3, "centre_eV": -4.39, "lower_mark_eV": -7.9, "upper_mark_eV": -2.0}, "O 2p": {"electrons_per_atom": 4.8, "centre_eV": -3.59, "lower_mark_eV": -7.5, "upper_mark_eV": -0.7}}, "shares_within_0.3_eV_of_the_valence_band_top_percent": {"C 2p": 49, "O 2p": 43, "H 1s": 5, "the rest": 2}, "shares_within_0.3_eV_of_the_conduction_band_bottom_percent": {"C 2p": 73, "O 2p": 20, "B 2p": 3, "H 1s": 1, "the rest": 3}, "shares_of_the_highest_filled_state_percent": {"O 2p": 68, "C 2p": 20, "H 1s": 8, "the rest": 4}, "shares_of_the_lowest_empty_state_percent": {"C 2p": 73, "O 2p": 20, "B 2p": 2, "H 1s": 1, "the rest": 4}}, "structure": {"cell": {"a": 6.931, "b": 7.729, "c": 10.366, "alpha": 97.26, "beta": 94.43, "gamma": 107.62}, "sites": [["C", "2i", 0.0141, 0.089, 0.2633], ["C", "2i", -0.0092, 0.197, 0.6678], ["C", "2i", 0.0788, 0.0532, 0.6691], ["C", "2i", 0.0535, 0.3541, 0.5984], ["C", "2i", 0.1283, 0.3418, 0.0734], ["C", "2i", 0.1813, 0.8104, 0.2679], ["C", "2i", 0.1854, 0.0972, 0.1982], ["C", "2i", 0.268, 0.9538, 0.2019], ["C", "2i", 0.2862, 0.2634, 0.1342], ["C", "2i", 0.409, 0.2145, 0.0266], ["C", "2i", 0.4331, 0.4085, 0.2425], ["H", "2i", -0.0428, 0.4444, 0.6072], ["H", "2i", 0.0513, 0.8003, 0.736], ["H", "2i", 0.0176, 0.2384, -0.0001], ["H", "2i", 0.0453, 0.3934, 0.1463], ["H", "2i", 0.2049, 0.4571, 0.0251], ["H", "2i", 0.2502, 0.7024, 0.2726], ["H", "2i", 0.3139, 0.1005, 0.9527], ["H", "2i", 0.3521, 0.448, 0.3218], ["H", "2i", 0.4021, 0.9544, 0.155], ["H", "2i", 0.3294, 0.2612, 0.5296], ["H", "2i", 0.4227, 0.8598, 0.5589], ["H", "2i", 0.4678, 0.3333, 0.9774], ["H", "2i", 0.4518, 0.645, 0.7152], ["H", "2i", 0.5112, 0.532, 0.2025], ["H", "2i", 0.4599, 0.8213, 0.9339], ["B", "2i", 0.2677, 0.0298, 0.6], ["O", "2i", 0.1955, 0.3936, 0.5321], ["O", "2i", 0.3098, 0.8705, 0.6078], ["O", "2i", 0.3869, 0.1587, 0.5363]], "relaxed_in": "r²SCAN+rVV10", "starting_structure": "a measured one from the Crystallography Open Database"}, "ground_state": {"method": "r²SCAN+rVV10", "program": "our DFT code", "energy_above_hull_meV_per_atom": 143, "magnetic_order": "none"}, "notes_on_the_results": {"notes": ["What a shell has below the lowest energy that is counted, as in the 2s bands of N, O and F, is left out, so its count can be short. That limit may run through a band here, so the marks and centres of H 1s may depend on it.", "The remaining notes are on the crystal's structure and ground state.", "Its volume ends 9% smaller and its cell's c ends 7% shorter than in the measured structure from which it began. The calculation leaves out thermal and zero-point expansion."]}, "run_times": {"this_property": ["Our DFT code, r²SCAN+rVV10 single point with density of states (60 atoms, 48 k-points, 432-point k-mesh for the density of states): 3.5 min on 16 vCPUs (Intel Xeon)."]}}